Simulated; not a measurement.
{"formula": "BaPd4F12", "space_group": "Im-3m", "property": "electric field gradients and quadrupole couplings", "method": {"name": "r²SCAN", "program": "dft", "known_error": "In our tests on 74 crystals, none a known magnet or with a U, 83 quadrupole couplings lay typically 10% from the measured ones, but small ones can be far off, and in four salts with nearly degenerate d orbitals Fe's Mössbauer splittings were mostly 1.6 to 3 times too large."}, "notes": ["The gradients are for atoms at rest. Vzz is the tensor's principal value of largest size. A coupling is the size of eQVzz/h, for the isotope's tabulated quadrupole moment Q (Stone, IAEA, INDC(NDS)-0833, 2021).", "The remaining notes are on the crystal's structure and ground state.", "Without a U, r²SCAN can turn an insulating oxide or halide with moments into a metal.", "r²SCAN can give a metal moments that are too large, or that the real one lacks, and can choose the wrong order."], "caution": "Some of these results are doubtful; see the notes after them.", "values": {"sites": {"Ba": {"Vzz_1e21_V_per_m2": -1.19, "asymmetry": 0.0, "isotope": "137Ba", "quadrupole_coupling_size_MHz": 6.8, "highest_NQR_line_MHz": 3.4}, "Pd": {"Vzz_1e21_V_per_m2": null}, "F": {"Vzz_1e21_V_per_m2": 22.5, "asymmetry": 0.15, "Vzz_axis": "along ⟨100⟩ (towards a neighbouring Pd)"}}}, "structure": {"cell": {"a": 8.28}, "sites": [["Ba", "2a", 0, 0, 0], ["Pd", "8c", 0.25, 0.25, 0.25], ["F", "24h", 0, 0.2372, 0.2372]], "relaxed_in": "r²SCAN", "starting_structure": "a calculated one from the Open Quantum Materials Database"}, "ground_state": {"method": "r²SCAN", "program": "dft", "energy_above_hull_meV_per_atom": 75, "magnetic_order": "antiferromagnetic"}, "notes_on_the_results": {"notes": ["In 10²¹ V/m², Vzz comes out as +9.83 (asymmetry 0.41) at Pd. That isn't given as a value, since it's what is left of large parts that cancel, on which our codes have disagreed.", "Among the atoms of F, Vzz lies along 3 different directions.", "By Löwdin's projections, F's p orbital along the axis of Vzz holds 1.66 electrons, and the two across it 1.96 each on average. These counts move charge from anions to cations, so they compare only between sites with like neighbours, and to about 0.03 electron. In our tests such counts followed large changes of a gradient, but not always those of about 10%.", "At Ba, a coarser mesh of k-points may change the gradient by up to a quarter, or by 0.04 × 10²¹ V/m² where it is small.", "The gradients are those of the magnetic state, whose order, uneven filling of the orbitals or slight distortion can give a site a gradient or an asymmetry that the structure's symmetry forbids. Where it makes a site's atoms differ, the largest is given. Vzz runs from +20.3 to +22.5 at F. An NQR line leaves out the hyperfine field of that order, which would split it.", "The remaining notes are on the crystal's structure and ground state.", "In its magnetic order, a distortion strains the crystal by up to 1.8% and shifts atoms by up to 0.02 Å, which is averaged out in the structure that is given."]}, "run_times": {"this_property": ["r²SCAN single point with electric field gradients, 2 runs (17 atoms, spin-polarised): 30 s (7×7×7 k-mesh) and 54 s (9×9×9 k-mesh) on 16 vCPUs (AMD EPYC).", "r²SCAN single point (17 atoms, 768 k-points, spin-polarised): 88 s on 16 vCPUs (AMD EPYC).", "Together these used 46 vCPU-minutes."]}}